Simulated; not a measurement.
{"formula": "Ni2Sc2O7", "space_group": "Fd-3m", "property": "orbital make-up of the electronic states", "method": {"name": "r²SCAN+U (U = 2.4 eV on Ni), with Löwdin's projections of the states", "program": "our DFT code", "known_error": "In our tests on eleven compounds of Cr to Ni, VASP's U, which acts on other orbitals than our DFT code's, gave the d states 1 to 9 points more of the valence edge, in one made the lowest empty state another band's, and moved the d states' centre up by up to 0.4 eV and the anion's p down by up to 0.6 in the five where those were compared, while another choice of orbitals often changes a share by 10 to 60% of itself."}, "notes": ["Our DFT code projects the states on free atoms' orbitals, made orthogonal by Löwdin's method, and our own script averages over energy, so counts and shares are approximate.", "A shell's centre is the mean energy of the middle 80% of its filled states, over all its element's atoms, and its marks are the means around their 10% and 90% points. Its count includes its share of the bonds, so a formally empty shell has one too.", "What a shell has below the lowest energy that is counted, as in the 2s bands of N, O and F, is left out, so its count can be short.", "Energies are from the valence-band top, and states are counted down to −12 eV. A shell may have gaps between its marks, so its centre is a mean and needn't be a level. Weight in a distant band can pull a mark far out, and the centre too.", "The U lowers the filled states of the shell that it acts on and raises the empty ones, so these figures depend on its size.", "The shares of the highest filled and the lowest empty state are means over any states that are degenerate with them. Those within 0.3 eV can differ, since a flatter band nearby can outweigh that state.", "The rest of the states lies in shells that aren't named, such as most elements' outer s, or in no orbital, as between the atoms. Most metals' empty p shells aren't projected on, so their neighbours' counts and shares take in part of that weight.", "The d shell of Sc is wide enough to take in part of the neighbours' states, so its weight in the filled states can be too high.", "The remaining notes are on the crystal's structure and ground state.", "In a compound of low-spin Fe, Co or Ni without moments, the gap in r²SCAN+U can be too wide as well as too narrow."], "values": {"filled_shells": {"Ni 3d": {"electrons_per_atom": 7.9, "centre_eV": -3.61, "lower_mark_eV": -5.7, "upper_mark_eV": -1.3}, "Sc 3d": {"electrons_per_atom": 1.1, "centre_eV": -2.97, "lower_mark_eV": -5.2, "upper_mark_eV": -0.9}, "O 2p": {"electrons_per_atom": 4.9, "centre_eV": -2.79, "lower_mark_eV": -5.6, "upper_mark_eV": -0.7}}, "shares_within_0.3_eV_of_the_valence_band_top_percent": {"O 2p": 91, "Ni 3d": 4, "Sc 3d": 3, "the rest": 1}, "shares_within_0.3_eV_of_the_conduction_band_bottom_percent": {"Ni 3d": 55, "O 2p": 31, "Sc 3d": 8, "the rest": 6}, "shares_of_the_highest_filled_state_percent": {"O 2p": 96, "Sc 3d": 3, "Ni 3d": 1, "the rest": 1}, "shares_of_the_lowest_empty_state_percent": {"Ni 3d": 58, "O 2p": 24, "Sc 3d": 11, "the rest": 7}}, "structure": {"origin_choice": 2, "cell": {"a": 9.452}, "sites": [["Ni", "16c", 0, 0, 0], ["Sc", "16d", 0.5, 0.5, 0.5], ["O", "8b", 0.375, 0.375, 0.375], ["O", "48f", 0.3351, 0.125, 0.125]], "relaxed_in": "r²SCAN+U (U = 2.4 eV on Ni)", "starting_structure": "a guess, made by putting other elements into another crystal's structure, and relaxing or resizing it with learned potentials"}, "ground_state": {"method": "r²SCAN+U", "program": "our DFT code", "energy_above_hull_meV_per_atom": 43, "magnetic_order": "none"}, "run_times": {"this_property": ["Our DFT code, r²SCAN+U single point with density of states (22 atoms, 5×5×5 k-mesh, 10×10×10 k-mesh for the density of states): 18 s on 16 vCPUs (Intel Xeon)."]}}